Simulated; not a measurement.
{"material": "CuPd(110) on Nb-ended Nb₂AlC(0001) (211 MAX structure)", "family": "metal films on ceramics with which they would react", "design": {"metal": "CuPd(110)", "substrate": "Nb2AlC(0001):Nb"}, "interface": "CuPd(110) on Nb-ended Nb₂AlC(0001) (211 MAX structure)", "metal_structure": "caesium chloride", "model": "A clean film on a clean face, at 0 K. It is strained to a common cell with at least six of its atoms to a layer, and never to a smaller one or a multiple of that, even where the two lattices match, so it usually meets the face at many different sites. The work of adhesion is the work to part them, or twice the metal's surface energy if that is less. The contact angle follows from it by the Young–Dupré equation.", "method": "r²SCAN+rVV10 with PAW at 450 eV, in the DFT code. The learned potential PET-MAD searched for the face's reconstruction and the film's placing, and DFT relaxed the lowest that it found, with the ceramic's lower half held and the film's outer layers rigid. There is no dipole correction. Each material's crystal and surface energy, and an insulator's band edges, were calculated once beforehand, and aren't among this design's timed runs.", "check_against_measurements": {"summary": "This method failed its check. On 45 pairs that would react, changes in the work of adhesion were 1.3 J/m² from those of liquid drops, mostly read at second hand, where 0.45 was allowed and predicting none gives 0.94. Under half of the large changes had the right sign. The drops' works were divided by 0.78, for temperature. A real drop lies on the products of its reaction, while this film lies on the unreacted crystal. The angle was not scored, and the height and any barrier are unchecked.", "properties": {}}, "known_limit": "The work to part is the strained film's, while the metal's surface energy is the unstrained one. The contact angle, the cap on the work of adhesion and any interface energy therefore mix the two, and may be biased where the strain changes the film's area by over 5%, as it does in this cell. The size of that bias wasn't calculated.", "warnings": ["This face's ending names its highest atoms, or an ionic crystal's highest cation, which needn't make up its whole outer plane.", "The film is perfectly ordered, and none of its elements is let gather at a face. Its contact angle is only formal."], "work_of_adhesion_J_per_m2": 3.9, "work_to_part_J_per_m2": 4.69, "work_to_part_before_sides_relax_J_per_m2": 4.86, "work_to_part_by_PET_MAD_J_per_m2": 4.32, "given_back_as_sides_relax_J_per_m2": {"film": 0.12, "ceramic": 0.04}, "contact_angle_degrees": 0, "metal_surface_energy_J_per_m2": 1.95, "ceramic_surface_energy_mean_of_both_faces_J_per_m2": 2.66, "first_layer_above_highest_ceramic_atom_angstrom": 2.24, "first_layer_to_nearest_ceramic_atom": {"Cu–Nb": {"least_angstrom": 2.51, "mean_angstrom": 2.64, "film_atoms": 7, "film_atoms_near_the_least": 7, "near_means_within_angstrom": 0.35}, "Cu–C": {"least_angstrom": 3.47, "mean_angstrom": 3.65, "film_atoms": 7, "film_atoms_near_the_least": 6, "near_means_within_angstrom": 0.35}, "Cu–Al": {"least_angstrom": 7.04, "mean_angstrom": 7.11, "film_atoms": 7, "film_atoms_near_the_least": 7, "near_means_within_angstrom": 0.35}, "Pd–Nb": {"least_angstrom": 2.5, "mean_angstrom": 2.6, "film_atoms": 7, "film_atoms_near_the_least": 7, "near_means_within_angstrom": 0.35}, "Pd–C": {"least_angstrom": 3.48, "mean_angstrom": 3.62, "film_atoms": 7, "film_atoms_near_the_least": 7, "near_means_within_angstrom": 0.35}, "Pd–Al": {"least_angstrom": 7.05, "mean_angstrom": 7.09, "film_atoms": 7, "film_atoms_near_the_least": 7, "near_means_within_angstrom": 0.35}}, "in_the_top_angstrom_of_a_cell_of_the_bare_face": "1 Nb", "area_angstrom2": 91.5, "film_principal_strains": [0.0584, -0.0074], "angle_as_laid_between_film_shortest_in_plane_bond_and_face_shortest_repeat_degrees": 17.5, "k_mesh": [5, 2, 1], "crystals": ["Nb₂AlC is indexed in P63/mmc, with a = 3.099 Å, c = 13.924 Å, as DFT relaxed it. It started from the Materials Project's entry mp-996162, which PET-MAD relaxed first.", "CuPd is indexed in Pm-3m, with a = 2.966 Å, as DFT relaxed it. It started from the Crystallography Open Database's entry 9008813, which PET-MAD relaxed first."], "structure_relaxed_by_PET_MAD": {"cell_angstrom": [[4.648, 2.684, 0.0], [-10.846, 13.419, 0.0], [0.0, 0.0, 31.225]], "elements": ["Nb", "Nb", "Nb", "Nb", "Nb", "Nb", "Nb", "Nb", "Nb", "Nb", "Nb", "C", "C", "C", "C", "C", "C", "C", "C", "C", "C", "C", "Nb", "Nb", "Nb", "Nb", "Nb", "Nb", "Nb", "Nb", "Nb", "Nb", "Nb", "Al", "Al", "Al", "Al", "Al", "Al", "Al", "Al", "Al", "Al", "Al", "Nb", "Nb", "Nb", "Nb", "Nb", "Nb", "Nb", "Nb", "Nb", "Nb", "Nb", "C", "C", "C", "C", "C", "C", "C", "C", "C", "C", "C", "Nb", "Nb", "Nb", "Nb", "Nb", "Nb", "Nb", "Nb", "Nb", "Nb", "Nb", "Al", "Al", "Al", "Al", "Al", "Al", "Al", "Al", "Al", "Al", "Al", "Pd", "Pd", "Pd", "Pd", "Pd", "Pd", "Pd", "Cu", "Cu", "Cu", "Cu", "Cu", "Cu", "Cu", "Pd", "Pd", "Pd", "Pd", "Pd", "Pd", "Pd", "Cu", "Cu", "Cu", "Cu", "Cu", "Cu", "Cu", "Pd", "Pd", "Pd", "Pd", "Pd", "Pd", "Pd", "Cu", "Cu", "Cu", "Cu", "Cu", "Cu", "Cu", "Pd", "Pd", "Pd", "Pd", "Pd", "Pd", "Pd", "Cu", "Cu", "Cu", "Cu", "Cu", "Cu", "Cu"], "positions_angstrom": [[-7.739, 11.682, 17.175], [-6.175, 8.945, 17.193], [-4.576, 11.615, 17.205], [-4.663, 6.238, 17.167], [-3.122, 8.949, 17.218], [1.564, 6.244, 17.174], [-1.583, 6.276, 17.226], [3.1, 3.609, 17.211], [0.06, 3.549, 17.184], [-6.234, 14.26, 17.163], [-9.316, 14.289, 17.207], [-7.771, 13.425, 15.907], [-6.181, 10.745, 16.006], [-4.64, 13.417, 15.987], [-4.646, 8.04, 15.958], [-3.082, 10.726, 15.949], [-3.096, 5.361, 15.963], [-1.568, 8.042, 15.959], [-1.532, 2.685, 15.954], [-0.019, 5.367, 16.001], [-6.209, 16.087, 15.977], [1.574, 2.663, 15.955], [-6.181, 12.511, 14.698], [-4.646, 9.839, 14.706], [-7.736, 9.846, 14.712], [-3.099, 7.151, 14.701], [-1.552, 9.834, 14.704], [-1.54, 4.475, 14.707], [-0.001, 7.143, 14.706], [0.001, 1.779, 14.698], [1.548, 4.471, 14.703], [-9.306, 12.515, 14.695], [-7.748, 15.212, 14.695], [-7.746, 11.626, 12.449], [-6.198, 8.947, 12.451], [-4.641, 11.629, 12.451], [-4.652, 6.256, 12.449], [-3.102, 8.945, 12.449], [1.547, 6.262, 12.451], [-1.55, 6.259, 12.449], [3.096, 3.583, 12.448], [0.0, 3.578, 12.45], [-6.201, 14.307, 12.444], [1.546, 0.892, 12.446], [-6.198, 12.524, 10.206], [-4.648, 9.84, 10.206], [-7.747, 9.84, 10.206], [-3.099, 7.157, 10.206], [-1.55, 9.84, 10.206], [-1.55, 4.473, 10.206], [0.0, 7.157, 10.206], [0.0, 1.789, 10.206], [1.55, 4.473, 10.206], [-9.297, 12.524, 10.206], [3.099, 1.789, 10.206], [-7.746, 13.419, 8.96], [-6.197, 10.736, 8.96], [-4.647, 13.419, 8.96], [-4.647, 8.052, 8.96], [-3.098, 10.736, 8.96], [-3.098, 5.368, 8.96], [-1.548, 8.052, 8.96], [-1.548, 2.684, 8.96], [0.001, 5.368, 8.96], [0.001, 0.0, 8.96], [1.551, 2.684, 8.96], [-7.745, 11.631, 7.708], [-6.195, 8.947, 7.708], [-4.646, 11.631, 7.708], [-4.646, 6.263, 7.708], [-3.096, 8.947, 7.708], [1.552, 6.263, 7.708], [-1.547, 6.263, 7.708], [3.102, 3.58, 7.708], [0.003, 3.58, 7.708], [-6.195, 14.315, 7.708], [-9.294, 14.315, 7.708], [-6.198, 12.524, 5.5], [-4.648, 9.841, 5.5], [-7.747, 9.841, 5.5], [-3.099, 7.157, 5.5], [-1.549, 9.841, 5.5], [-1.549, 4.473, 5.5], [0.0, 7.157, 5.5], [0.0, 1.789, 5.5], [1.55, 4.473, 5.5], [-9.297, 12.524, 5.5], [3.099, 1.789, 5.5], [0.94, 7.536, 19.449], [-7.501, 19.636, 19.383], [-1.621, 8.585, 19.417], [-3.144, 13.363, 19.487], [-0.37, 12.512, 19.423], [-5.594, 15.009, 19.482], [-3.89, 18.578, 19.446], [0.63, 10.151, 19.427], [3.359, 8.736, 19.723], [-2.652, 10.876, 19.465], [-3.241, 16.109, 19.407], [-5.615, 12.368, 19.448], [-6.259, 17.453, 19.45], [-9.716, 18.194, 19.4], [1.814, 9.426, 21.596], [0.205, 5.566, 21.635], [-1.005, 10.529, 21.493], [-2.129, 15.533, 21.618], [-3.992, 11.657, 21.551], [-4.867, 16.738, 21.555], [-7.928, 17.833, 21.497], [-0.464, 8.023, 21.622], [2.464, 6.973, 21.622], [1.315, 11.897, 21.463], [-4.433, 14.18, 21.596], [-1.642, 13.004, 21.591], [-7.185, 15.383, 21.553], [-5.62, 19.164, 21.432], [0.99, 7.481, 23.627], [-6.979, 19.75, 23.627], [-1.888, 8.631, 23.627], [-2.994, 13.615, 23.627], [-0.117, 12.465, 23.627], [-5.872, 14.765, 23.627], [-4.101, 18.599, 23.627], [0.437, 9.973, 23.627], [3.314, 8.823, 23.627], [-2.441, 11.123, 23.627], [-3.548, 16.107, 23.627], [-5.319, 12.273, 23.627], [-6.425, 17.257, 23.627], [-9.303, 18.408, 23.627], [1.875, 9.398, 25.724], [0.104, 5.564, 25.724], [-1.002, 10.548, 25.724], [-2.109, 15.532, 25.724], [-3.88, 11.698, 25.724], [-4.987, 16.682, 25.724], [-7.864, 17.832, 25.724], [-0.449, 8.056, 25.725], [2.429, 6.906, 25.725], [1.322, 11.89, 25.725], [-4.433, 14.19, 25.725], [-1.556, 13.04, 25.725], [-7.311, 15.34, 25.725], [-5.54, 19.174, 25.725]]}, "structure_relaxed_by_DFT": {"cell_angstrom": [[4.648, 2.684, 0.0], [-10.846, 13.419, 0.0], [0.0, 0.0, 31.225]], "elements": ["Nb", "Nb", "Nb", "Nb", "Nb", "Nb", "Nb", "Nb", "Nb", "Nb", "Nb", "C", "C", "C", "C", "C", "C", "C", "C", "C", "C", "C", "Nb", "Nb", "Nb", "Nb", "Nb", "Nb", "Nb", "Nb", "Nb", "Nb", "Nb", "Al", "Al", "Al", "Al", "Al", "Al", "Al", "Al", "Al", "Al", "Al", "Nb", "Nb", "Nb", "Nb", "Nb", "Nb", "Nb", "Nb", "Nb", "Nb", "Nb", "C", "C", "C", "C", "C", "C", "C", "C", "C", "C", "C", "Nb", "Nb", "Nb", "Nb", "Nb", "Nb", "Nb", "Nb", "Nb", "Nb", "Nb", "Al", "Al", "Al", "Al", "Al", "Al", "Al", "Al", "Al", "Al", "Al", "Pd", "Pd", "Pd", "Pd", "Pd", "Pd", "Pd", "Cu", "Cu", "Cu", "Cu", "Cu", "Cu", "Cu", "Pd", "Pd", "Pd", "Pd", "Pd", "Pd", "Pd", "Cu", "Cu", "Cu", "Cu", "Cu", "Cu", "Cu", "Pd", "Pd", "Pd", "Pd", "Pd", "Pd", "Pd", "Cu", "Cu", "Cu", "Cu", "Cu", "Cu", "Cu", "Pd", "Pd", "Pd", "Pd", "Pd", "Pd", "Pd", "Cu", "Cu", "Cu", "Cu", "Cu", "Cu", "Cu"], "positions_angstrom": [[-7.733, 11.68, 17.157], [-6.172, 8.934, 17.16], [-4.584, 11.617, 17.154], [-4.648, 6.248, 17.149], [-3.108, 8.964, 17.174], [1.576, 6.253, 17.164], [-1.601, 6.288, 17.173], [3.099, 3.612, 17.175], [0.053, 3.558, 17.169], [-6.229, 14.256, 17.158], [-9.308, 14.291, 17.162], [-7.763, 13.422, 15.884], [-6.186, 10.743, 15.973], [-4.644, 13.428, 15.955], [-4.648, 8.039, 15.931], [-3.083, 10.731, 15.91], [-3.098, 5.362, 15.928], [-1.553, 8.047, 15.932], [-1.532, 2.688, 15.934], [-0.006, 5.373, 15.983], [-6.213, 16.088, 15.96], [1.563, 2.67, 15.932], [-6.185, 12.518, 14.677], [-4.65, 9.84, 14.691], [-7.74, 9.849, 14.693], [-3.103, 7.154, 14.685], [-1.552, 9.833, 14.685], [-1.535, 4.472, 14.702], [0.004, 7.143, 14.693], [0.002, 1.783, 14.682], [1.553, 4.477, 14.685], [-9.31, 12.52, 14.684], [-7.75, 15.211, 14.691], [-7.748, 11.63, 12.438], [-6.2, 8.946, 12.438], [-4.637, 11.63, 12.438], [-4.645, 6.254, 12.438], [-3.102, 8.945, 12.437], [1.556, 6.263, 12.441], [-1.547, 6.255, 12.439], [3.097, 3.582, 12.438], [0.001, 3.58, 12.441], [-6.203, 14.31, 12.435], [1.549, 0.891, 12.436], [-6.198, 12.524, 10.206], [-4.648, 9.84, 10.206], [-7.747, 9.84, 10.206], [-3.099, 7.157, 10.206], [-1.55, 9.84, 10.206], [-1.55, 4.473, 10.206], [0.0, 7.157, 10.206], [0.0, 1.789, 10.206], [1.55, 4.473, 10.206], [-9.297, 12.524, 10.206], [3.099, 1.789, 10.206], [-7.746, 13.419, 8.96], [-6.197, 10.736, 8.96], [-4.647, 13.419, 8.96], [-4.647, 8.052, 8.96], [-3.098, 10.736, 8.96], [-3.098, 5.368, 8.96], [-1.548, 8.052, 8.96], [-1.548, 2.684, 8.96], [0.001, 5.368, 8.96], [0.001, 0.0, 8.96], [1.551, 2.684, 8.96], [-7.745, 11.631, 7.708], [-6.195, 8.947, 7.708], [-4.646, 11.631, 7.708], [-4.646, 6.263, 7.708], [-3.096, 8.947, 7.708], [1.552, 6.263, 7.708], [-1.547, 6.263, 7.708], [3.102, 3.58, 7.708], [0.003, 3.58, 7.708], [-6.195, 14.315, 7.708], [-9.294, 14.315, 7.708], [-6.198, 12.524, 5.5], [-4.648, 9.841, 5.5], [-7.747, 9.841, 5.5], [-3.099, 7.157, 5.5], [-1.549, 9.841, 5.5], [-1.549, 4.473, 5.5], [0.0, 7.157, 5.5], [0.0, 1.789, 5.5], [1.55, 4.473, 5.5], [-9.297, 12.524, 5.5], [3.099, 1.789, 5.5], [1.023, 7.576, 19.416], [-7.408, 19.682, 19.384], [-1.564, 8.619, 19.363], [-3.211, 13.342, 19.448], [-0.422, 12.488, 19.371], [-5.657, 14.981, 19.479], [-3.89, 18.554, 19.397], [0.677, 10.184, 19.383], [3.432, 8.794, 19.642], [-2.714, 10.858, 19.394], [-3.304, 16.072, 19.354], [-5.685, 12.331, 19.366], [-6.258, 17.441, 19.395], [-9.606, 18.205, 19.379], [1.848, 9.437, 21.507], [0.196, 5.544, 21.556], [-1.009, 10.527, 21.404], [-2.125, 15.538, 21.534], [-4.025, 11.643, 21.468], [-4.878, 16.723, 21.481], [-7.901, 17.839, 21.427], [-0.435, 8.02, 21.549], [2.442, 6.976, 21.565], [1.311, 11.896, 21.392], [-4.425, 14.176, 21.54], [-1.668, 12.994, 21.516], [-7.223, 15.384, 21.513], [-5.581, 19.153, 21.382], [0.991, 7.483, 23.53], [-6.978, 19.752, 23.53], [-1.887, 8.633, 23.53], [-2.994, 13.617, 23.53], [-0.116, 12.467, 23.53], [-5.871, 14.767, 23.53], [-4.1, 18.601, 23.53], [0.438, 9.975, 23.53], [3.315, 8.825, 23.53], [-2.44, 11.125, 23.53], [-3.547, 16.109, 23.53], [-5.318, 12.275, 23.53], [-6.424, 17.259, 23.53], [-9.302, 18.41, 23.53], [1.876, 9.4, 25.627], [0.105, 5.566, 25.627], [-1.001, 10.55, 25.627], [-2.108, 15.534, 25.627], [-3.879, 11.7, 25.627], [-4.986, 16.684, 25.627], [-7.863, 17.834, 25.627], [-0.448, 8.058, 25.627], [2.43, 6.908, 25.627], [1.323, 11.892, 25.627], [-4.432, 14.192, 25.627], [-1.555, 13.042, 25.627], [-7.31, 15.342, 25.627], [-5.539, 19.176, 25.627]]}, "work_of_adhesion_is_capped": "The calculated work to part is larger than the metal's own work of cohesion, so the work of adhesion is the latter. The work to part is the interface's, and a margin of under about 0.1 J/m² doesn't settle which would break first.", "notes_on_the_results": {"warnings": ["By PET-MAD's energies of known phases, these two would react, by 0.17 eV an atom. This is their contact before any new phase has grown."]}, "run_times": ["search of a film's placings with PET-MAD (144 atoms): 86 s on 16 vCPUs (AMD EPYC).", "r²SCAN+rVV10 relaxation of a slab, 5 runs (56 to 144 atoms): 32 to 522 s each on 16 vCPUs (AMD EPYC, Intel Xeon)."]}